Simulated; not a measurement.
{"material": "amorphous Zn₅₁In₃₃Mg₁₆ oxide", "family": "amorphous oxide semiconductors", "design": {"base": "Zn", "second": "Mg", "second_percent": 16, "third": "In", "third_percent": 33, "fourth": null, "fourth_percent": 0}, "nominal_atomic_percent": {"In": 15.24, "Mg": 7.39, "O": 53.81, "Zn": 23.56}, "method": "One cell of this glass, which learned potentials quenched from the melt and DFT then relaxed. One cell's values scatter about the glass's. Springs kept the hot anions from pairing. So fast a quench leaves more disorder than a real glass has, and the composition may really crystallise or unmix. VASP then calculated the cells in r²SCAN+rVV10 at one k-point, without spin. A cell counts as relaxed if no force is over 0.15 eV/Å. A learned potential proposes how the ions follow a strain or a field, and directions in which it slides are pinned. That can leave one cell's modulus a fifth too high. The moduli are Voigt's averages, an upper bound. Neighbours are counted within 1.32 times the cation's usual distance to its three nearest anions, and their means are over the cations. The mean bond length averages each kind of bond's median. The formation energy is from the elements' crystals and molecules, whose runs had their own cutoff and k-meshes, with no correction. The electrons' responses are plain r²SCAN's. ε∞ is from our DFT code, by perturbation theory on a 3×3×3 mesh, with the cells as VASP had relaxed them. The ions' part of κ is VASP's, with Born charges from a finite field at one k-point. The spectrum is VASP's, of independent electrons on a 3×3×3 mesh, with the empty bands raised by HSE06's shift. Tauc's line is fitted where α is 30,000 to 200,000 per cm, and no gap is given where it ends well below the cells' lowest transitions. The index is at 633 nm, from our DFT code's ε∞, with that spectrum's dispersion.", "check_against_measurements": {"summary": "Against measurements on dense films and bulk glasses of oxides and oxynitrides, this method's mean error, and its root-mean-square error in a change, were: density 1% low and 5% (45 cases); Young's modulus 18% low and 21% (29 cases); index 1% high and 3% (34 cases); dielectric constant κ 3% low and 37% (76 cases); Tauc gap 13% low and 23% (31 cases, and 1 with no value). Over amorphous materials of all sorts, they were 1% high and 2% for 50 bond lengths, and 1% high and 13% for 53 coordination numbers. No formation energy or thermal conductivity was compared. Those cases had ε∞ from VASP's finite field at one k-point, so the index and κ with our DFT code's ε∞ haven't been compared with measurements.", "properties": {"density": {"bar": "met", "least_change_taken_as_resolved": "12%"}, "Young's modulus": {"bar": "missed, with an error in a change of 21% (23% among films), against a bar of 11% and 64% for predicting no change", "least_change_taken_as_resolved": "26%"}, "refractive index": {"bar": "missed, with an error in a change of 4.1% among films, against a bar of 3.5% and 19% for predicting no change", "least_change_taken_as_resolved": "7%"}, "dielectric constant κ": {"bar": "missed, with an error in a change of 37% (45% among films), against a bar of 15% and 90% for predicting no change", "least_change_taken_as_resolved": "57%"}, "mean bond length": {"bar": "missed, with an error in a change of 2.7% among films, against a bar of 2% and 22% for predicting no change", "least_change_taken_as_resolved": "4%"}, "mean coordination number": {"bar": "missed, with an error in a change of 13% (15% among films), against a bar of 10% and 69% for predicting no change", "least_change_taken_as_resolved": "17%"}}}, "atoms_in_the_cell": {"In": 14, "Mg": 8, "O": 52, "Zn": 23}, "density_g_per_cm3": 5.455, "youngs_modulus_gpa": 99.205, "mean_coordination": 4.711, "mean_bond_length_angstrom": 2.062, "formation_energy_ev_per_atom": -1.792, "static_dielectric_constant": 12.232, "refractive_index": 2.082, "bulk_modulus_gpa": 98.033, "shear_modulus_gpa": 37.258, "electronic_dielectric_constant": 4.06, "hse06_gap_between_levels_at_gamma_ev": 2.215, "failures": [], "structure_from_the_learned_potential": {"cubic_cell_side_angstrom": 10.824, "positions_angstrom": {"In": [[6.655, 10.608, 8.812], [8.282, 7.634, 3.865], [5.809, 8.589, 6.374], [8.592, 10.522, 6.029], [1.459, 7.586, 8.664], [6.407, 10.726, 3.663], [1.91, 0.822, 9.269], [6.569, 9.378, 0.859], [7.622, 5.434, 0.164], [6.781, 3.095, 8.849], [9.807, 2.572, 7.601], [1.254, 0.931, 2.112], [10.278, 2.67, 0.04], [10.41, 4.981, 2.494]], "Mg": [[10.517, 6.042, 10.177], [1.152, 5.261, 6.477], [9.158, 7.668, 6.655], [8.783, 8.663, 9.18], [1.298, 1.184, 5.724], [6.845, 5.179, 6.882], [9.517, 10.582, 1.014], [4.413, 1.053, 0.871]], "O": [[5.543, 3.4, 7.08], [7.458, 0.936, 7.3], [0.295, 1.494, 3.916], [8.869, 7.118, 10.343], [2.072, 7.064, 6.579], [7.035, 5.305, 8.874], [4.203, 9.333, 5.091], [2.087, 8.229, 3.367], [9.01, 1.608, 1.47], [10.346, 8.316, 8.046], [1.413, 10.053, 5.499], [7.765, 8.907, 7.468], [0.028, 3.672, 6.131], [4.183, 2.825, 1.79], [5.504, 6.675, 7.033], [9.709, 4.708, 0.501], [5.204, 8.661, 2.297], [1.235, 7.134, 0.088], [6.115, 0.468, 1.707], [5.459, 6.066, 0.206], [8.082, 3.56, 6.661], [0.753, 2.635, 9.063], [4.95, 10.001, 7.653], [3.454, 0.063, 10.387], [9.084, 3.902, 3.565], [8.248, 9.309, 2.175], [2.805, 4.511, 7.269], [1.033, 5.25, 4.202], [7.982, 1.047, 4.508], [5.229, 1.193, 4.887], [0.905, 3.277, 1.82], [2.716, 2.556, 4.906], [7.029, 9.115, 4.795], [6.736, 3.595, 0.306], [6.007, 1.414, 9.951], [8.777, 2.621, 9.377], [0.586, 5.633, 8.519], [3.218, 0.41, 2.524], [3.516, 5.833, 2.066], [9.654, 8.828, 5.133], [2.707, 1.267, 7.248], [1.899, 9.63, 8.537], [7.372, 6.564, 2.193], [8.243, 10.125, 10.335], [10.366, 0.692, 6.815], [5.88, 8.765, 9.836], [0.465, 0.772, 0.161], [3.101, 4.42, 10.474], [3.567, 7.28, 9.155], [10.185, 7.072, 2.593], [8.279, 6.278, 5.616], [0.189, 9.873, 2.181]], "Zn": [[3.684, 2.929, 6.655], [0.923, 8.146, 1.677], [5.695, 6.851, 9.207], [2.526, 8.49, 5.478], [5.364, 6.759, 2.036], [4.919, 4.122, 0.445], [9.244, 1.99, 3.39], [3.709, 6.162, 7.358], [9.157, 4.496, 5.351], [0.475, 9.835, 7.215], [3.648, 9.433, 3.108], [1.923, 4.18, 8.971], [2.638, 3.993, 1.546], [3.179, 6.373, 0.078], [3.894, 9.364, 9.264], [7.262, 1.772, 0.683], [6.72, 2.175, 5.939], [0.286, 9.47, 4.045], [1.034, 3.318, 4.323], [2.315, 6.341, 3.419], [8.897, 7.716, 1.293], [4.019, 0.195, 6.249], [3.968, 2.004, 3.577]]}}, "structure_relaxed_by_dft": {"cubic_cell_side_angstrom": 10.799, "positions_angstrom": {"In": [[6.636, 10.589, 8.798], [8.273, 7.623, 3.853], [5.803, 8.571, 6.358], [8.586, 10.484, 6.014], [1.46, 7.56, 8.634], [6.382, 10.703, 3.665], [1.884, 0.818, 9.242], [6.562, 9.348, 0.868], [7.6, 5.436, 0.169], [6.76, 3.089, 8.835], [9.774, 2.552, 7.589], [1.256, 0.925, 2.103], [10.251, 2.672, 0.043], [10.365, 4.978, 2.487]], "Mg": [[10.485, 6.021, 10.136], [1.139, 5.237, 6.447], [9.15, 7.637, 6.64], [8.775, 8.656, 9.153], [1.288, 1.195, 5.715], [6.835, 5.171, 6.865], [9.506, 10.566, 1.009], [4.422, 1.064, 0.847]], "O": [[5.523, 3.395, 7.075], [7.469, 0.933, 7.297], [0.295, 1.471, 3.906], [8.849, 7.112, 10.312], [2.061, 7.036, 6.548], [7.019, 5.303, 8.858], [4.215, 9.308, 5.072], [2.079, 8.214, 3.356], [9.001, 1.607, 1.474], [10.332, 8.294, 8.029], [1.444, 10.048, 5.471], [7.752, 8.875, 7.453], [0.024, 3.638, 6.114], [4.169, 2.824, 1.78], [5.492, 6.653, 6.992], [9.678, 4.702, 0.497], [5.202, 8.638, 2.305], [1.233, 7.095, 0.082], [6.107, 0.466, 1.707], [5.434, 6.068, 0.204], [8.059, 3.555, 6.663], [0.731, 2.632, 9.041], [4.942, 9.989, 7.631], [3.431, 0.079, 10.365], [9.044, 3.89, 3.551], [8.243, 9.29, 2.18], [2.788, 4.495, 7.243], [0.991, 5.248, 4.212], [7.955, 1.043, 4.515], [5.21, 1.194, 4.89], [0.882, 3.284, 1.831], [2.698, 2.557, 4.888], [7.035, 9.103, 4.789], [6.727, 3.594, 0.326], [5.969, 1.414, 9.938], [8.744, 2.612, 9.37], [0.565, 5.614, 8.475], [3.218, 0.414, 2.508], [3.501, 5.817, 2.088], [9.658, 8.791, 5.125], [2.683, 1.267, 7.24], [1.895, 9.603, 8.521], [7.37, 6.547, 2.188], [8.233, 10.107, 10.313], [10.349, 0.68, 6.804], [5.854, 8.754, 9.823], [0.461, 0.772, 0.155], [3.078, 4.404, 10.456], [3.559, 7.257, 9.12], [10.17, 7.059, 2.598], [8.247, 6.262, 5.602], [0.199, 9.842, 2.159]], "Zn": [[3.676, 2.915, 6.637], [0.944, 8.127, 1.658], [5.679, 6.847, 9.171], [2.534, 8.465, 5.459], [5.35, 6.732, 2.047], [4.904, 4.114, 0.438], [9.218, 1.974, 3.395], [3.706, 6.132, 7.323], [9.136, 4.479, 5.34], [0.491, 9.799, 7.174], [3.636, 9.42, 3.092], [1.914, 4.161, 8.943], [2.618, 3.988, 1.557], [3.188, 6.363, 0.081], [3.881, 9.351, 9.239], [7.254, 1.774, 0.687], [6.703, 2.161, 5.93], [0.308, 9.437, 4.028], [1.017, 3.308, 4.296], [2.299, 6.326, 3.447], [8.921, 7.724, 1.278], [3.983, 0.187, 6.235], [3.963, 2.008, 3.565]]}}, "run_times": ["r²SCAN response to a field in our DFT code, 4 runs (97 to 104 atoms): 29 to 32 s each on one H100."]}